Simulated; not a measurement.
{"formula": "Y3Pd3Ga", "space_group": "C2/m", "property": "electric field gradients and quadrupole couplings", "method": {"name": "r²SCAN", "program": "our DFT code", "known_error": "In our tests on 74 crystals, 83 quadrupole couplings of various elements lay typically 10% from the measured ones, and within 25% four times in five, though small ones can be far off."}, "notes": ["The gradients are for atoms at rest. Vzz is the tensor's principal value of largest size. A coupling is the size of eQVzz/h, for the isotope's tabulated quadrupole moment Q (Stone, IAEA, INDC(NDS)-0833, 2021). A site's number counts its element's sites in the structure's order."], "caution": "Some of these results are doubtful; see the notes after them.", "values": {"sites": {"Y1": {"Vzz_1e21_V_per_m2": 2.67, "asymmetry": 0.93}, "Y2": {"Vzz_1e21_V_per_m2": 1.18, "asymmetry": 0.38}, "Y3": {"Vzz_1e21_V_per_m2": 2.09, "asymmetry": 0.34}, "Pd1": {"Vzz_1e21_V_per_m2": 4.96, "asymmetry": 0.78, "isotope": "105Pd", "quadrupole_coupling_size_MHz": 79.1, "highest_NQR_line_MHz": 21.7}, "Pd2": {"Vzz_1e21_V_per_m2": -5.67, "asymmetry": 0.6, "isotope": "105Pd", "quadrupole_coupling_size_MHz": 90.5, "highest_NQR_line_MHz": 25.6}, "Pd3": {"Vzz_1e21_V_per_m2": -8.78, "asymmetry": 0.17, "isotope": "105Pd", "quadrupole_coupling_size_MHz": 140, "highest_NQR_line_MHz": 41.8}, "Ga": {"Vzz_1e21_V_per_m2": -1.49, "asymmetry": 0.8, "Vzz_axis": "at 53° to its shortest bond (to Pd)", "isotope": "69Ga", "quadrupole_coupling_size_MHz": 6.15, "highest_NQR_line_MHz": 3.39}}}, "structure": {"cell": {"a": 10.526, "b": 3.883, "c": 15.297, "beta": 106.74}, "sites": [["Y", "4i", 0.0111, 0, 0.3842], ["Y", "4i", 0.1054, 0, 0.9243], ["Y", "4i", 0.2332, 0, 0.2248], ["Pd", "4i", 0.3502, 0, 0.4674], ["Pd", "4i", 0.3831, 0, 0.9248], ["Pd", "4i", 0.4802, 0, 0.7684], ["Ga", "4i", 0.2736, 0, 0.6185]], "relaxed_in": "r²SCAN", "starting_structure": "a calculated one from the Alexandria database"}, "ground_state": {"method": "r²SCAN", "program": "our DFT code", "energy_above_hull_meV_per_atom": 46, "magnetic_order": "none"}, "notes_on_the_results": {"notes": ["At Ga, a coarser mesh of k-points changes the gradient by 6%.", "By Löwdin's projections, Ga's p orbital along the axis of Vzz holds 0.85 electrons, and the two across it 0.84 each on average. These counts move charge from anions to cations, so they compare only between sites with like neighbours, and to about 0.03 electron. In our tests an imbalance of under 0.2 electron followed the gradient poorly.", "The gradient at Pd1, Pd2 and Pd3 is what is left of large parts that cancel. In our repeats of gradients over 0.3 × 10²¹ V/m² that passed our other checks, our DFT code's and VASP's sizes differed by over a quarter at 3 of 36 sites of Pd and 12 of 55 of Pt.", "At Y1, Y2, Y3, Pd1, Pd2 and Pd3, a coarser mesh of k-points may change the gradient by up to a quarter, or by 0.04 × 10²¹ V/m² where it is small.", "Where the asymmetry is near 1, Vzz's sign and axis say little."]}, "run_times": {"this_property": ["Our DFT code, r²SCAN single point with electric field gradients, 2 runs (14 atoms): 23 s (400 k-points) and 44 s (756 k-points) on 16 vCPUs.", "Our DFT code, r²SCAN single point (14 atoms, 400 k-points): 32 s on 16 vCPUs (AMD EPYC).", "Together these used 26 vCPU-minutes."]}}